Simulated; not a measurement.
{"formula": "UO3", "space_group": "Pm-3m", "property": "point defect", "of": {"defect": "interstitial Cu"}, "method": {"name": "r²SCAN supercell at one k-point, searched from several starting structures in PBEsol, relaxed in VASP, given its energies by single points in our DFT code, corrected for its size, and set against HSE06's band edges", "program": "VASP 6.6.1 for the supercells' structures, with our DFT code for their energies, our DFT code for the band edges and the permittivity, and pydefect 0.10.1 for the correction", "known_error": "Twenty-nine levels of Ti to Cu, nearly all in tetrahedral semiconductors, were 0.2 eV from measured ones on average, but both in gaps of over 3.5 eV were 0.8 too high; formation energies were 0.5 eV off for Schottky and Frenkel pairs, nearly all in halides, and a like calculation of neutral oxygen vacancies was 0.8 eV off. All those tests but the oxygen vacancies' had VASP's energies for the supercells, and not our DFT code's. The cells weren't relaxed again in our DFT code, which would usually change the energies only slightly. A capture's relaxation and emission peak are more sensitive to that."}, "notes": ["Charges from +3 to −1 were calculated, in a supercell of 48 atoms whose images lie 10.1 Å apart. There, at one mean-value k-point, away from Γ, VASP relaxed nine defect structures with PBEsol, and then, with r²SCAN, the best at each charge that the defect held. A relaxation stops, often at its first step in the second functional, once it is predicted to gain under 4 meV more in the first or 8 meV in the second, and that gain is counted. One that runs out of steps may have up to 50 meV left. The size correction (after Kumagai and Oba) uses a static permittivity of 23.", "The remaining notes are on the crystal's structure and ground state.", "A real form can lie above another if it is made at high pressure or temperature. DFT can also misrank two forms, as r²SCAN puts rutile above anatase, and hcp Co above bcc.", "Where empty 5f levels set the gap, that in r²SCAN can be far narrower than a hybrid functional's, and we haven't tested it against measurement.", "With spin–orbit coupling a gap in r²SCAN is usually too narrow, so it needn't be nearer the real one than the gap without."], "caution": "Some of these results are doubtful; see the notes after them.", "structure": {"cell": {"a": 4.14}, "sites": [["U", "1a", 0, 0, 0], ["O", "3d", 0.5, 0, 0]], "relaxed_in": "r²SCAN", "starting_structure": "a measured one from the Crystallography Open Database"}, "values": {"host_band_gap_eV": 3.24, "stable_charges": [3, 2, 1, 0], "further_charges_may_be_stable": true, "transition_levels": [{"charges": "+3/+2", "above_valence_band_eV": 1.17, "below_conduction_band_eV": 2.07}, {"charges": "+2/+1", "above_valence_band_eV": 2.04, "below_conduction_band_eV": 1.2}, {"charges": "+1/0", "above_valence_band_eV": 2.29, "below_conduction_band_eV": 0.95}], "formation_energy_with_fermi_level_at_valence_band_top_eV": {"+3": -4.55, "+2": -3.38, "+1": -1.34, "0": 0.95}, "formation_energy_with_fermi_level_in_mid_gap_eV": -0.14, "growth_for_these_energies": {"chemical_potentials_from_elements_at_0_K_eV": {"Cu": -0.96}, "in_equilibrium_with": ["solid U₃O₈", "solid CuU₃O₁₀ from the Materials Project"]}, "unpaired_electrons": {"+3": 0, "+2": 1, "+1": 0, "0": 1}, "capture_of_a_carrier": {"charge_before": 1, "captures": "hole", "zero_phonon_line_eV": 2.04, "relaxation_energy_eV": 0.72, "mean_phonon_energy_meV": 63, "huang_rhys_factor": null, "classical_barrier_to_nonradiative_capture_eV": 0.61, "emission_peak_if_radiative_eV": 1.32, "emission_width_at_300_K_eV": 0.55}}, "ground_state": {"method": "r²SCAN", "program": "our DFT code", "energy_above_hull_meV_per_atom": 19, "magnetic_order": "none"}, "notes_on_the_results": {"notes": ["The perfect crystal gains by a distortion that a defect or a carrier set off in another calculation, so it is probably unstable at 0 K, and these numbers are for the undistorted form.", "Aligned by the mean electrostatic potential, HSE06's valence-band top lies 0.70 eV below r²SCAN's, and its conduction-band bottom 0.68 eV above r²SCAN's, whose gap is 1.86 eV with the supercell's settings. These values leave out spin–orbit coupling, which narrows the ground state's gap by 0.84 eV. Unless it is said below, a deep level stays put while those edges move, so its depth changes by that edge's shift.", "The formation energies and levels are from single points in our DFT code with r²SCAN, at the same k-point, on the structures that VASP relaxed: the perfect cell's and the defect's at charges of +3, +2, +1, 0 and −1. The elements' energies are our DFT code's too, as the chemical potentials are. The structures, the spins, the orbitals that decide which states count and the relaxation that follows a capture are VASP's. So are r²SCAN's own gap and band edges above.", "At a charge of +1, it has 4 O at 2.01 Å. At a charge of 0, with one unpaired electron and 87% of the atoms' spin on one U, it has 4 O at 2.00 to 2.03 Å. At a charge of +2, with one unpaired electron and 55% of the atoms' spin on one Cu, it has 4 O at 1.92 Å. At a charge of +3, it has 4 O at 1.83 Å.", "By these energies the crystal can't form from O₂ at 1000 K and 1 bar (−1.10 eV for O), so the growth that needs the least of that gas is taken, whether or not it is the best. From its element at 0 K, whatever else that would form, it costs 0.96 eV less.", "At a charge of +1 the defect can capture a hole from the valence-band top, which frees 2.04 eV. The atoms then move, and give 0.72 eV to phonons, so the emission peaks at 1.32 eV. Of that relaxation, 0.30 eV is the correction for the cell's size, mostly for the ions' polarisation beyond it. The motion and its forces are only those within the cell. By the forces that set off that motion, the phonons' mean energy is 63 meV, and so the Huang–Rhys factor is 11. That makes the band 0.50 eV wide at half its height in the cold, and 0.55 eV at 300 K. The two states' parabolas cross 0.61 eV up, which is the classical barrier to capture without light. Any error in HSE06's gap passes into these energies. Stiff modes rule the phonons' mean energy, and far softer ones may rule the atoms' motion, so that Huang–Rhys factor can't be trusted. This isn't the light of a transition within Cu's own d or f shells, which wasn't calculated. In our tests in GaN, this method's emission peaks were 0.15 to 0.9 eV too low.", "Where Cu has a partly filled d or f shell, its levels are less sure, since r²SCAN misplaces such a shell. Much of the conduction-band bottom lies on U, whose 5f levels r²SCAN misplaces, so the defect's levels are less sure than usual.", "With the Fermi level at the valence-band top, the formation energy is 6.78 eV at a charge of −1. By these runs that charge is never stable, and in a larger cell the defect may not keep it.", "With the Fermi level less than 1.69 eV above the valence-band top its energy is below zero, so it would form until it had pushed the Fermi level back.", "No charge more positive than +3 was calculated, though it may reach one, so a level may be missing, and the formation energy too high. Each charge's spin was chosen at a k-point that splits degenerate levels, and in PBEsol unless another came close there, so a higher one may be the true one. Only its likeliest places were calculated, so a lower one may have been missed. Only the nearest neighbours are listed, so longer bonds may be left out. HSE06 often makes so wide a gap too narrow, by a few tenths of an eV or, in the widest, by over 2 eV, so levels may lie further from one edge or both than is given, and one just inside the true gap may be missed. The edges' error also passes into the formation energies of charged states, and of those with a shallow or localised carrier.", "The remaining notes are on the crystal's structure and ground state.", "The crystal lies 19 meV per atom above another structure of this formula, one from our own calculations in space group I4/mmm."]}, "run_times": {"this_property": ["Our DFT code, r²SCAN single point, 7 runs: from 2 s (4 atoms, 128 k-points) to 2.0 min (49 atoms, 1 k-point, spin-polarised) on 4 vCPUs, summing to 8.4 min.", "Our DFT code, HSE06 single point (4 atoms, 128 k-points): 5 s on 16 vCPUs (Intel Xeon).", "Our DFT code, r²SCAN single point with band energies (4 atoms, 256 k-points, bands at 4 k-points): 6 s on 4 vCPUs (Intel Xeon).", "Our DFT code, r²SCAN DFPT Γ-point phonons, permittivity and Born charges with their ground state (4 atoms, 256 k-points, 256-point k-mesh for the field's response in a reduced basis, 800-point k-mesh for the sum of the electric susceptibility): 91 s on 4 vCPUs (Intel Xeon).", "pydefect, finite-size charge corrections, 13 runs: 2 s each on 4 vCPUs, summing to 26 s.", "Its runs, timed or not, include those on the perfect crystal, and any on an element, but not those behind its hull of competing phases."]}}